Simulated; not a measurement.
{"property": "formation energy and charge levels of a defect in a 2D semiconductor or insulator", "host": "monolayer MoSi₂N₄ (MoSi₂N₄ type (α₁))", "formula": "MoSi2N4", "defect": "an interstitial of N inside the layer", "symbol": "N_i", "series": ["Interstitials in monolayer MoSi₂N₄, with what is put in changing", "Monolayers with N as an interstitial, with the host changing"], "method": "Plane-wave PAW DFT in our DFT code, on a free-standing monolayer that repeats only in its plane, with no symmetry and no vibrations. r²SCAN+rVV10 made 104 rough relaxations in a cell of 112 sites at one k-point, from different sites, remade bonds, random moves and net spins, and from the lowest neutral shapes among 120 relaxations in the learned potential PET-MAD and in another. r²SCAN+rVV10 relaxed the lowest few at each charge in the main cell of 252 sites at Γ, and HSE06, which has no dispersion here, relaxed the lowest few of those, and each charge's shape at the next. r²SCAN+rVV10 also tried HSE06's lowest. rev-vdW-DF2 relaxed only r²SCAN+rVV10's lowest, or failing that HSE06's. Each of these three functionals has its own lattice, which is held. Forces were brought under 0.025 eV/Å. The charges from −2 to +2 were tried. The screened hybrid is a single point on HSE06's structure. It is r²SCAN with a share of exact exchange that follows the sheet's calculated screening, from 10% at short range to 100% at long range. Spin–orbit coupling is only in the values that name it, which are single points with any moment along the normal. Each listed charge's lowest state in the main cell was tested by our DFT code's search for lower electronic states. A charged cell is corrected to a lone defect by our own form of the dielectric-slab correction (after Komsa and others, Phys. Rev. X 4, 031044), with r²SCAN+rVV10's static polarisabilities and the far atoms' potentials.", "lab_check_and_known_error": "This kind missed its lab check for levels, sites and ionisation energies, and passed it for the type of doping. The levels were measured by tunnelling in Mo and W dichalcogenides on substrates, while these sheets are free, and are themselves uncertain by 0.1 to 0.35 eV. With spin–orbit shifts added, HSE06's one-electron levels missed 21 measured depths by 0.30 eV on average (14% of the gap, against a mark of 10%), mostly by being shallower, and ordered 87% of clearly different pairs rightly. Its charge transition levels missed 12 by 0.29 eV (15%), the screened hybrid's by 0.27 (14%), and both ordered only 55% rightly. HSE06 had the measured type of doping in 24 of 26 cases, and the site, shape or spin in 10 of 14, some of them measured on thicker crystals, and two hosts' ionisation energies missed by 3% on average. Before doubtful measurements were set aside those were 25 of 29, 10 of 15 and, for three hosts, 6%. No formation energy was checked against a measurement. In r²SCAN+rVV10, and mostly in Mo and W dichalcogenides, a cell about twice as large moved formation energies and levels by 0.02 eV on average (under 1% of the mean energy or gap), though a shallow carrier's can move by 0.2. In that functional VASP repeated 49 formation energies to 0.02 eV on average (0.7% of their mean size), and 99 levels to under 0.01 eV (0.3% of the gap). In 59 cases from across this kind, a search with three times the starts found an HSE06 state that was over 0.1 eV lower (4% of a typical gap) at 10 of 195 charges, by up to 0.85 eV, though at none in a Mo or W dichalcogenide.", "definitions": "A defect counts as named while its guests stay near their sites and no other atom leaves its own by most of a bond. Other defects of the same atoms, such as swaps, weren't searched in full. Charge transition levels are thermodynamic, between the lowest shapes and spins found at each charge, and include the weakly screened energy of charging a sheet in vacuum. Of the band gaps, only the screened hybrid's and G₀W₀'s have that energy too, so a level just beyond another method's edge (a negative depth) can be inside a free sheet's gap. The screened hybrid's depths can be a few tenths of an eV too large, as its gap is mostly wider than G₀W₀'s and lacks spin–orbit coupling. A substrate or a dielectric would narrow the gap, and make donors and acceptors shallower. A carrier spreads over the cell if its mean weight on the outer half of the atoms is over 60% of that on all. A charge that is only such a carrier isn't counted, and a method that doesn't hold a charge has no value for its levels. A defect that is positive at mid-gap acts as a donor, and one that is negative as an acceptor, while a neutral one may still be a deep trap. There two charges are given where a level lies within 0.1 eV, and a neutral defect's spread carrier counts as given up. The screening length is 2π times the in-plane polarisability. One-electron levels are Kohn–Sham eigenvalues above that method's valence band, aligned by the far atoms with no charge correction. They're among the ten bands on either side of the last filled one, less those that spread over the cell. Without spin or spin–orbit coupling each holds two electrons. HSE06's solid reservoirs have r²SCAN+rVV10's cells, which are scaled to its own minimum unless they hold layers, chains or molecules. In a limit that is rich in one of the host's elements, the monolayer sets the other's, and no further compound is considered. A method in which the monolayer is unstable against its elements has no such limits. Heights count from the bent sheet, and nearest atoms are in Å from the defect's middle, with z along the normal. Moments are Hirshfeld's. A small v is a vacancy.", "notes": ["In HSE06 and r²SCAN+rVV10 neutral N_i is metastable, since the same atoms are lower as another defect, which is described at the end. No barrier between them was calculated, and no other neutral value is of that form.", "In r²SCAN+rVV10 the level to the charge +2 lies well inside the valence band, and isn't listed.", "In r²SCAN+rVV10 the level to the charge -2 lies well inside the conduction band, and isn't listed."], "host_values": {"lattice_constants_Å": {"HSE06": [2.883], "r²SCAN+rVV10": [2.89], "rev-vdW-DF2": [2.903]}, "bonds_in_HSE06_Å": {"Si–N": [1.73, 1.74], "Mo–N": [2.07]}, "band_gap_eV": {"HSE06": 2.28, "screened hybrid": 2.85, "r²SCAN+rVV10": 1.9, "rev-vdW-DF2": 1.77, "r²SCAN+rVV10 with spin–orbit coupling": 1.9, "G₀W₀ from r²SCAN, on HSE06's structure": 2.65}, "valence_band_from_the_vacuum_eV": {"HSE06": -5.79, "screened hybrid": -6.03, "r²SCAN+rVV10": -5.47, "rev-vdW-DF2": -5.58, "r²SCAN+rVV10 with spin–orbit coupling": -5.47}, "static_screening_length_in_r²SCAN+rVV10_Å": 49.4, "formation_energy_eV_per_formula_unit": {"HSE06": -7.01, "r²SCAN+rVV10": -7.9, "rev-vdW-DF2": -7.17}}, "formation_energy_when_neutral_eV": {"caution": "Some of these results are doubtful; see the notes after them.", "from N₂ gas": {"HSE06": 6.18, "r²SCAN+rVV10": 5.87, "rev-vdW-DF2": 5.57}, "notes_on_the_results": {"caution": ["At the charge 0 the same atoms were 1.3 eV lower as another defect, in HSE06, which isn't counted."]}}, "energy_released_as_the_free_neutral_atom_joins_the_sheet_eV": {"HSE06": -1.27, "r²SCAN+rVV10": -1.08, "rev-vdW-DF2": -0.42}, "charge_with_the_Fermi_level_at_mid_gap": {"HSE06": "0 or -1", "screened hybrid": "0 or -1", "r²SCAN+rVV10": "0 or -1", "rev-vdW-DF2": "-1"}, "charges_stable_within_the_gap": {"HSE06": [1, 0, -1], "screened hybrid": [1, 0, -1]}, "charge_transition_levels": [{"transition": "(+1/0)", "caution": "Some of these results are doubtful; see the notes after them.", "from_the_vacuum_eV": {"HSE06": -5.51, "screened hybrid": -5.51, "r²SCAN+rVV10": -5.44, "rev-vdW-DF2": -5.57, "r²SCAN+rVV10 with spin–orbit coupling": -5.44}, "above_the_valence_band_eV": {"HSE06": 0.28, "screened hybrid": 0.52, "r²SCAN+rVV10": 0.03, "rev-vdW-DF2": 0.01, "r²SCAN+rVV10 with spin–orbit coupling": 0.03}, "below_the_conduction_band_eV": {"HSE06": 2.0, "screened hybrid": 2.33, "r²SCAN+rVV10": 1.87, "rev-vdW-DF2": 1.76, "r²SCAN+rVV10 with spin–orbit coupling": 1.87}, "notes_on_the_results": {"caution": ["At the charge 0 the same atoms were 1.3 eV lower as another defect, in HSE06, which isn't counted."]}}, {"transition": "(0/-1)", "caution": "Some of these results are doubtful; see the notes after them.", "from_the_vacuum_eV": {"HSE06": -4.71, "screened hybrid": -4.61, "r²SCAN+rVV10": -4.6, "rev-vdW-DF2": -4.88, "r²SCAN+rVV10 with spin–orbit coupling": -4.6}, "above_the_valence_band_eV": {"HSE06": 1.08, "screened hybrid": 1.42, "r²SCAN+rVV10": 0.87, "rev-vdW-DF2": 0.71, "r²SCAN+rVV10 with spin–orbit coupling": 0.87}, "below_the_conduction_band_eV": {"HSE06": 1.2, "screened hybrid": 1.43, "r²SCAN+rVV10": 1.03, "rev-vdW-DF2": 1.06, "r²SCAN+rVV10 with spin–orbit coupling": 1.03}, "notes_on_the_results": {"caution": ["At the charge 0 the same atoms were 1.3 eV lower as another defect, in HSE06, which isn't counted. At the charge -1 the same atoms were 0.6 eV lower as another defect, in r²SCAN+rVV10's rough search, which isn't counted."]}}], "agreement_of_the_methods": "HSE06, r²SCAN+rVV10 and rev-vdW-DF2 agree on the sign of the formation energy from the elements, and span 0.61 eV, or 10% of the largest. HSE06, screened hybrid, r²SCAN+rVV10 and rev-vdW-DF2 agree on its charge at mid-gap, though a level lies close to there. From the vacuum, the 4 functionals' (+1/0) levels span 0.13 eV, or 6% of HSE06's gap. From the vacuum, the 4 functionals' (0/-1) levels span 0.28 eV, or 12% of HSE06's gap.", "states": [{"charge": 1, "method": "HSE06", "net_spin_μB": 0, "structure": "One N lies 1.38 Å from the sheet's middle plane, with 1 N at 1.28 Å, 1 Si at 1.92 Å and 2 Mo at 1.93 and 2.25 Å. Of the host's atoms, these have drawn apart: Mo–N from 2.07 to 2.78 Å.", "Bader_charges_e": ["N -0.85"], "one_electron_levels_in_the_gap_eV": {"HSE06": ["1.42: empty, 59% on N, 36% on Mo, 5% on Si"], "r²SCAN+rVV10 with spin–orbit coupling": ["0.84 (×2): empty"]}, "charge_correction_eV": 1.09, "nearest_atoms": ["N 0.00 0.00 1.40", "N -0.65 -1.10 1.42", "Si -0.40 -0.54 3.20", "Mo 1.20 0.34 -0.07", "Mo -1.79 0.27 0.07", "N 1.14 2.01 1.23", "N -0.39 1.16 3.63", "N 2.57 -0.55 1.20", "N -1.80 1.96 1.29", "N -0.33 -0.57 -1.19", "N 1.08 -1.38 3.47", "Si 1.07 1.95 2.99", "Mo -0.35 -2.34 -0.05", "Si 2.52 -0.55 2.95", "Mo -0.34 2.79 0.02", "Si -1.81 1.96 3.05"], "next_states_found": [{"higher_by_eV": {"HSE06": 0.19}, "net_spin_μB": 0, "structure": "One N lies 1.85 Å from the sheet's middle plane, with 1 N at 1.26 Å, 1 Si at 1.71 Å and 1 Mo at 2.06 Å. Of the host's atoms, these have drawn apart: N–Si from 1.73 to 2.56 Å."}, {"higher_by_eV": {"HSE06": 0.4}, "net_spin_μB": 2, "structure": "One N lies 2.04 Å from the sheet's middle plane, with 1 N at 1.23 Å, 1 Si at 1.69 Å and 1 Mo at 2.42 Å. Of the host's atoms, these have drawn apart: N–Si from 1.73 to 2.69 Å."}]}, {"charge": 0, "method": "HSE06", "net_spin_μB": 1, "structure": "One N lies 2.17 Å from the sheet's middle plane, with 1 N at 1.26 Å, 1 Si at 1.65 Å and 1 Mo at 2.62 Å. Of the host's atoms, these have drawn apart: N–Si from 1.73 to 2.70 Å.", "largest_moments_μB": ["N 0.44", "Mo 0.12", "Mo 0.12", "N 0.08", "N 0.08", "N 0.07"], "Bader_charges_e": ["N -1.00"], "one_electron_levels_in_the_gap_eV": {"HSE06": ["1.67: down, empty, 70% on N, 26% on Mo"], "r²SCAN+rVV10 with spin–orbit coupling": ["1.06: empty"]}, "nearest_atoms": ["N 0.00 0.00 -2.20", "N 0.40 -0.25 -1.02", "Si 0.55 -0.34 -3.72", "N 0.62 1.44 -3.89", "N -0.95 -1.28 -3.87", "Si -0.82 2.07 -2.96", "Si -2.23 -0.35 -2.96", "N -0.88 2.14 -1.18", "N -2.31 -0.33 -1.19", "Mo -0.96 0.53 0.18", "N 2.04 -1.20 -3.65", "N -2.30 1.31 -3.46", "N 1.94 2.13 -1.29", "Mo 1.98 0.51 0.04", "Mo 0.53 -2.00 0.03", "N -0.89 -2.77 -1.29", "Si 2.00 2.16 -3.07", "Si -0.89 -2.84 -3.06"], "next_states_found": [{"higher_by_eV": {"HSE06": 0.19}, "net_spin_μB": 1, "structure": "One N lies 1.55 Å from the sheet's middle plane, with 1 N at 1.32 Å, 1 Si at 1.90 Å and 1 Mo at 1.92 Å. Of the host's atoms, these have drawn apart: Mo–N from 2.07 to 2.77 Å."}, {"higher_by_eV": {"HSE06": 0.66}, "net_spin_μB": 1, "structure": "One N lies 2.24 Å from the sheet's middle plane, with 1 N at 1.35 Å and 3 Si at 1.66 and 2.12 (×2) Å. Of the host's atoms, these have drawn apart: N–Si from 1.73 to 2.68 Å."}]}, {"charge": -1, "method": "HSE06", "net_spin_μB": 0, "structure": "One N lies 2.24 Å from the sheet's middle plane, with 1 N at 1.35 Å and 3 Si at 1.66 and 2.12 (×2) Å. Of the host's atoms, these have drawn apart: N–Si from 1.73 to 2.67 Å.", "Bader_charges_e": ["N -1.43"], "one_electron_levels_in_the_gap_eV": {"HSE06": [], "r²SCAN+rVV10 with spin–orbit coupling": []}, "charge_correction_eV": 1.14, "nearest_atoms": ["N 0.00 0.00 -2.28", "N 0.00 -0.64 -1.09", "Si 0.00 -0.74 -3.76", "Si 1.29 1.49 -3.02", "Si -1.30 1.50 -3.02", "N 0.00 1.00 -4.27", "N 1.44 1.67 -1.19", "N -1.45 1.67 -1.19", "N 1.46 -1.73 -3.69", "N -1.47 -1.73 -3.69", "Mo 1.46 0.04 0.10", "Mo -1.47 0.04 0.10", "Si 2.84 -0.86 -2.99", "Si -2.85 -0.86 -2.99", "N 2.83 -0.84 -1.23", "N -2.84 -0.84 -1.24", "N 2.85 0.79 -3.46", "N -2.86 0.79 -3.46"], "next_states_found": [{"higher_by_eV": {"HSE06": 0.16}, "net_spin_μB": 0, "structure": "One N lies 2.25 Å from the sheet's middle plane, with 1 N at 1.35 Å, 3 Si at 1.68 and 2.02 (×2) Å and 1 Mo at 2.62 Å. Of the host's atoms, these have drawn apart: N–Si from 1.73 to 2.65 Å."}]}], "lowest_neutral_shapes_of_the_search": [{"method": "r²SCAN+rVV10, roughly, in the small cell", "above_the_lowest_eV": 0.0, "net_spin_μB": 1, "structure": "One N lies 2.18 Å from the sheet's middle plane, with 1 N at 1.27 Å, 1 Si at 1.65 Å and 1 Mo at 2.63 Å. Of the host's atoms, these have drawn apart: N–Si from 1.73 to 2.70 Å."}, {"method": "r²SCAN+rVV10, roughly, in the small cell", "above_the_lowest_eV": 0.18, "net_spin_μB": 1, "structure": "One N lies 1.56 Å from the sheet's middle plane, with 1 N at 1.33 Å, 1 Si at 1.90 Å and 1 Mo at 1.93 Å. Of the host's atoms, these have drawn apart: Mo–N from 2.08 to 2.78 Å."}, {"method": "r²SCAN+rVV10, roughly, in the small cell", "above_the_lowest_eV": 1.06, "net_spin_μB": 1, "structure": "One N lies 1.87 Å from the sheet's middle plane, with 1 N at 1.44 Å, 3 Si at 1.99 Å and 1 Mo at 1.99 Å."}, {"method": "r²SCAN+rVV10, roughly, in the small cell", "above_the_lowest_eV": 1.3, "net_spin_μB": 1, "structure": "One Si lies 1.26 Å outwards and 0.08 Å sideways from a site of Si, with 3 N at 1.78 and 1.81 (×2) Å. From it, that site's other neighbours are 1 N at 3.03 Å. One N lies 1.01 Å inwards and 1.12 Å sideways from a site of Si, with 1 N at 1.29 Å, 2 Si at 2.04 Å and 1 Mo at 2.11 Å."}], "the_same_neutral_atoms_as_another_defect": {"lower_by_eV": {"HSE06": 1.26, "r²SCAN+rVV10": 1.19}, "method": "HSE06", "net_spin_μB": 1, "structure": "One N lies 1.21 Å beyond the sheet's outer plane of atoms, with 1 N at 1.49 Å and 1 Si at 1.83 Å."}, "run_times": ["r²SCAN+rVV10 single point in our DFT code (112 atoms): 21 s on 4 vCPUs (AMD EPYC).", "r²SCAN+rVV10 rough relaxations of the search, up to eight in turn, in our DFT code, 21 runs (113 atoms): 64 to 4,106 s each on 4 vCPUs (AMD EPYC, Intel Xeon).", "relaxations with a learned potential, and not DFT (113 atoms): 13 s on one shared H100.", "relaxations with the learned potential PET-MAD, and not DFT (113 atoms): 347 s on 16 vCPUs (Intel Xeon).", "r²SCAN+rVV10 single point in our DFT code, 5 runs (252 to 253 atoms): 46 to 272 s each on 16 vCPUs (AMD EPYC, Intel Xeon).", "r²SCAN+rVV10 relaxation in our DFT code, 13 runs (253 atoms): 88 to 1,861 s each on 16 vCPUs (AMD EPYC, Intel Xeon).", "HSE06 single point in our DFT code (252 atoms): 15 s on one H200.", "HSE06 relaxation in our DFT code, 11 runs (253 atoms): 15 to 35 s each on one H100.", "r²SCAN+rVV10 search for a lower electronic state in our DFT code, 4 runs (253 atoms): 464 to 900 s each on 16 vCPUs (AMD EPYC 9755, Intel Xeon).", "HSE06 search for a lower electronic state in our DFT code, 4 runs (253 atoms): 47 to 82 s each on one H100.", "screened hybrid single point in our DFT code (252 atoms): 31 s on one H200.", "screened hybrid single point with a search for a lower electronic state in our DFT code, 3 runs (253 atoms): 53 to 125 s each on one H100.", "rev-vdW-DF2 single point in our DFT code (252 atoms): 52 s on 16 vCPUs (AMD EPYC).", "rev-vdW-DF2 relaxation with a search for a lower electronic state in our DFT code, 3 runs (253 atoms): 162 to 551 s each on 16 vCPUs (AMD EPYC 9755, Intel Xeon).", "r²SCAN+rVV10 spin–orbit single point in our DFT code (252 atoms): 25 s on one H200.", "r²SCAN+rVV10 spin–orbit single point with a search for a lower electronic state in our DFT code, 3 runs (253 atoms): 25 to 45 s each on one H100."]}